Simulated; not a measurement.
{"formula": "NdOF", "space_group": "R-3m", "property": "lattice thermal conductivity", "of": {"temperature_K": 300}, "method": {"name": "the phonons' Boltzmann equation with three-phonon, four-phonon and isotope scattering, and wave-like tunnelling between branches, on forces from r²SCAN", "program": "Our DFT code, phono3py 4.13 and FourPhonon 1.3, with our own scripts for the force constants", "known_error": "In our test of r²SCAN near 300 K on 44 crystals that are bonded in three dimensions, it lay typically 13% above single crystals' measured values and 50% above polycrystals', and one in ten was off by a factor of 2."}, "notes": ["The conductivity is a mean over directions, for the perfect lattice as it is at 0 K, whether or not that survives to this temperature.", "The force constants were fitted to the forces in 124 randomly displaced supercells, with Born charges found by perturbation theory in our DFT code with r²SCAN.", "The strongest bonds set the cubic forces' share, which says little of a loosely held atom.", "The carriers' medians are weighted by the heat that each mode carries, and that of the free path needn't be the product of the other two. These medians follow whichever modes still carry the heat, so more scattering can raise them.", "Branches are counted from the lowest at each wavevector.", "The phonons' mesh has 2,025 wavevectors, and a listed mode's share of the heat is that of all its equivalent wavevectors together. The modes nearest Γ also stand for the longer waves that the mesh misses, so their shares, and those of the lowest frequencies, depend on the mesh.", "Tunnelling between branches is in the conductivity, and is left out of the shares of the heat and of the medians.", "The grains' walls are taken to scatter every phonon. The values by axis within one grain have the bulk crystal's tunnelling.", "The 4f levels of Nd, which scatter phonons and hold heat in a real crystal, are left out.", "Wavevectors q are in the reciprocal axes of the conventional cell.", "Our tests of these vibrations against measurement had no crystal with a partly filled 4f shell in the core.", "The remaining notes are on the crystal's structure and ground state.", "Nd is calculated as trivalent, with its 4f electrons held in the core, so their moment and levels are left out. Its PAW file is pslibrary's, regenerated with an added f projector that was set by agreement with VASP.", "The gap in r²SCAN is usually too narrow, but the 4f levels that are left out, above all Pr's and Tb's, can really lie inside a wide gap, and make the real one narrower still."], "values": {"conductivity_W_per_m_K": 8.0, "conductivity_by_axis_W_per_m_K": {"a": 9.1, "b": 9.1, "c": 5.8}, "isotopically_pure_conductivity_W_per_m_K": 8.1, "conductivity_in_100_nm_grains_W_per_m_K": 5.2, "conductivity_by_axis_within_one_100_nm_grain_W_per_m_K": {"a": 6.0, "b": 6.0, "c": 3.7}, "frequency_below_which_heat_is_carried_in_100_nm_grains_cm-1": {"50%": 99, "90%": 213}, "percent_of_heat_by_the_lowest_three_branches_in_100_nm_grains": 62, "lattice_thermal_diffusivity_mm2_per_s": 3.4, "isochoric_heat_capacity_MJ_per_m3_K": 2.36, "heat_carriers": {"median_free_path_nm": 30, "median_speed_km_per_s": 2.9, "median_lifetime_ps": 10, "percent_of_heat_capacity_that_carries_half_the_heat": 1.2}, "frequency_below_which_heat_is_carried_cm-1": {"50%": 69, "90%": 171}, "percent_of_heat_by_frequency_cm-1": {"0 to 50": 40, "50 to 100": 27, "100 to 150": 19, "150 to 200": 7, "200 to 250": 2, "250 to 300": 2, "over 300": 3}, "percent_of_heat_by_branch": {"1": 23, "2": 27, "3": 24, "4": 8, "5": 8, "6": 2, "7 to 18": 7}, "modes_that_carry_the_most_heat": [{"branch": 3, "at": "q = (1/15, 0, 0)", "equivalent_wavevectors": 6, "frequency_cm-1": 37, "speed_km_per_s": 5.7, "lifetime_ps": 67, "percent_of_heat": 7.1}, {"branch": 1, "at": "q = (1/15, 0, 0)", "equivalent_wavevectors": 6, "frequency_cm-1": 20, "speed_km_per_s": 3.0, "lifetime_ps": 130, "percent_of_heat": 4.0}, {"branch": 2, "at": "q = (1/15, 0, 0)", "equivalent_wavevectors": 6, "frequency_cm-1": 20, "speed_km_per_s": 3.2, "lifetime_ps": 83, "percent_of_heat": 2.8}, {"branch": 3, "at": "q = (1/15, 0, 1/3)", "equivalent_wavevectors": 6, "frequency_cm-1": 50, "speed_km_per_s": 5.6, "lifetime_ps": 26, "percent_of_heat": 2.2}, {"branch": 2, "at": "q = (0, 1/15, 1/3)", "equivalent_wavevectors": 6, "frequency_cm-1": 28, "speed_km_per_s": 3.1, "lifetime_ps": 77, "percent_of_heat": 2.1}, {"branch": 1, "at": "q = (0, 1/15, 1/3)", "equivalent_wavevectors": 6, "frequency_cm-1": 26, "speed_km_per_s": 3.1, "lifetime_ps": 67, "percent_of_heat": 1.8}, {"branch": 2, "at": "q = (1/15, 0, 1/3)", "equivalent_wavevectors": 6, "frequency_cm-1": 25, "speed_km_per_s": 2.9, "lifetime_ps": 69, "percent_of_heat": 1.6}, {"branch": 3, "at": "q = (0, 0, 1/3)", "equivalent_wavevectors": 2, "frequency_cm-1": 31, "speed_km_per_s": 5.5, "lifetime_ps": 51, "percent_of_heat": 1.6}], "heat_capacity_weighted_anharmonic_linewidth_percent_of_frequency": 2.1, "cubic_forces_at_classical_thermal_displacements_percent_of_harmonic": 16, "four_phonon_percent_of_heat_carrying_phonons_scattering": 4, "tunnelling_percent_of_conductivity": 3}, "structure": {"cell": {"a": 3.967, "c": 19.748}, "sites": [["Nd", "6c", 0, 0, 0.242], ["O", "6c", 0, 0, 0.1216], ["F", "6c", 0, 0, 0.3698]], "relaxed_in": "r²SCAN", "starting_structure": "a measured one from the Crystallography Open Database"}, "ground_state": {"method": "r²SCAN", "program": "our DFT code", "energy_above_hull_meV_per_atom": 0, "magnetic_order_without_4f_moments": "none"}, "notes_on_the_results": {"notes": ["The conductivity would be 5% higher without four-phonon scattering, and unchanged in the relaxation-time approximation.", "Our own correction for the longest sound waves, which phono3py's mesh samples poorly, gives 12% of the conductivity.", "Tunnelling isn't calculated again for the mean values without four-phonon scattering, with one isotope of each element and in grains, but is held at 0.23 W/(m K).", "By the fitted force constants, the lowest optical mode at Γ is 103 cm⁻¹, moving the atoms mostly perpendicular to c, with 96% of its kinetic energy on Nd; and the lowest mode of the waves that double the cell, at q = (0, 0, 3/2), is 58 cm⁻¹, moving the atoms mostly perpendicular to c, with 89% of its kinetic energy on Nd.", "A separate calculation of its harmonic spectrum, by frozen waves, found no imaginary mode at its own wavevectors."]}, "run_times": {"this_property": ["Drawing of randomly displaced supercells: 1 s on 4 vCPUs (Intel Xeon).", "Our DFT code, r²SCAN single point, 128 runs: from 4 s (18 atoms, 2×2×2 k-mesh) to 22 s (30 atoms, 12 k-points) on 4 vCPUs (AMD EPYC), summing to 26 min.", "Our DFT code, r²SCAN DFPT permittivity and Born charges with their ground state (6 atoms, 108 k-points): 31 s on 4 vCPUs (AMD EPYC).", "phono3py and FourPhonon, phonon Boltzmann transport with three-phonon scattering and randomly sampled four-phonon processes, after a fit of force constants to given forces (6 atoms, 2,025 three-phonon q-points): 3.3 min on 16 vCPUs (AMD EPYC).", "Together these used 2.6 vCPU-hours."]}}